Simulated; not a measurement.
{"formula": "CuInSiSe4", "space_group": "I-4", "property": "band gap under pressure", "method": {"name": "r²SCAN+rVV10, from cells of slightly less and more volume with the shape and atoms relaxed, at 0 K", "program": "dft", "known_error": "In our tests of r²SCAN on nine mostly stiff crystals without moments, the gap's dE/d ln V was on average 1.0 eV from the measured one and its dE/dP 7 meV per GPa, though a soft crystal's error per GPa can be many times that."}, "notes": ["The remaining notes are on the crystal's structure and ground state.", "r²SCAN+rVV10 puts Cu's and Ag's filled d levels too high, so such a compound's gap is typically 0.6 to 1.1 eV too narrow, and can close."], "values": {"gap_slope_with_pressure_meV_per_GPa": 66.3, "gap_slope_with_log_volume_eV": -2.78, "least_direct_gap_slope_with_log_volume_eV": -2.78, "hydrostatic_bulk_modulus_GPa": 42.0}, "structure": {"cell": {"a": 5.78, "c": 10.32}, "sites": [["Cu", "2a", 0, 0, 0], ["In", "2b", 0, 0, 0.5], ["Si", "2c", 0, 0.5, 0.25], ["Se", "8g", 0.2279, 0.2422, 0.1402]], "relaxed_in": "r²SCAN+rVV10", "starting_structure": "a calculated one, made by putting other elements into a structure from the Materials Project or the Crystallography Open Database and relaxing it with the learned potential PET-OMat"}, "ground_state": {"method": "r²SCAN+rVV10", "program": "dft", "energy_above_hull_meV_per_atom": 0, "band_gap_eV": 1.45, "magnetic_order": "none"}, "notes_on_the_results": {"notes": ["With 2% less and more volume (steps of 0.02 in ln V), and the shape and atoms relaxed, the pressure changes by +0.88 and −0.80 GPa, which is a bulk modulus of 42.0 GPa. Each 1% of volume changes a by 0.40% and c by 0.20%.", "The r²SCAN+rVV10 gap changes by +54 meV when squeezed and by −57 meV when stretched, so dE/d ln V is −2.78 eV and dE/dP is 66.3 meV per GPa.", "The gap stays direct, so the least direct gap has nearly the same slope."]}, "run_times": {"this_property": ["r²SCAN+rVV10 relaxation in a fixed cell, 5 runs (7 atoms, 245 k-points): from 7 s (1 step) to 16 s (4 steps) on 16 vCPUs (AMD EPYC), summing to 59 s.", "r²SCAN+rVV10 single point with band energies, 3 runs (7 atoms, 4×4×4 k-mesh, bands at 44 k-points): 15 to 17 s each on 4 vCPUs (AMD EPYC), summing to 47 s.", "Together these used 19 vCPU-minutes."]}}